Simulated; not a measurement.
{"formula": "RbNpO2(CO3)", "space_group": "Pmn2_1", "property": "Bader charges", "method": {"name": "r²SCAN+U (U = 1 eV on Np), with Bader's analysis of the density", "program": "our DFT code", "known_error": "In our tests on over 100 crystals, our DFT code's and VASP's mean charges of an element differed by 0.01 e in the median, and by about 0.3 e at most, in perchlorates, where our DFT code's match a calculation with all the electrons."}, "notes": ["Sites are numbered by element in the order of the structure's list, and are given only where an element's atoms differ by 0.05 e or more.", "A Bader charge is not an oxidation state: in a salt it's usually smaller, and in an alloy it also counts how the atoms share the space.", "Our own script averages the atoms' charges, and gives any maximum of the density on a bond between two like atoms of a non-metal or metalloid to those atoms.", "The values leave out spin–orbit coupling.", "The remaining notes are on the crystal's structure and ground state.", "The ground state's moments on neptunium are the spins alone, without the orbital moments that spin–orbit coupling brings. The real moments on neptunium, and their order, may be quite different, or they may vanish.", "r²SCAN+U can choose the wrong magnetic order, or give one to a crystal that really has none."], "caution": "The crystal's structure or ground state is in some doubt; see the notes after the results.", "values": {"mean_charges_e": {"Rb": 0.91, "Np": 2.69, "C": 2.36, "O": -1.19}, "charges_of_unlike_sites_e": {"O1": -1.28, "O2": -1.04, "O3": -1.03, "O4": -1.3}, "mean_basin_volumes_Å3": {"Rb": 27.6, "Np": 15.7, "C": 3.4, "O": 16.6}}, "structure": {"cell": {"a": 4.937, "b": 4.413, "c": 13.061}, "sites": [["Rb", "2a", 0, 0.1143, 0], ["Np", "2a", 0, 0.6292, 0.275], ["C", "2a", 0, 0.7485, 0.7769], ["O", "2a", 0, 0.4568, 0.7882], ["O", "2a", 0, 0.6124, 0.135], ["O", "2a", 0, 0.6476, 0.4149], ["O", "4b", 0.2305, 0.8793, 0.7724]], "relaxed_in": "r²SCAN+U (U = 1 eV on Np)", "starting_structure": "a guess, made by putting other elements into another crystal's structure, and relaxing or resizing it with learned potentials"}, "ground_state": {"method": "r²SCAN+U", "program": "our DFT code", "energy_above_hull_meV_per_atom": 0, "magnetic_order": "ferromagnetic", "kind_of_order_is_decided_in_this_method": false}, "notes_on_the_results": {"notes": ["The basins leave out 9% of the cell, where the density is under 0.001 electrons per bohr³.", "The remaining notes are on the crystal's structure and ground state.", "The magnetic order is undecided, since the lowest states are too close to rank with confidence."]}, "run_times": {"this_property": ["Our DFT code, r²SCAN+U single point with Bader charges (16 atoms, 168 k-points, spin-polarised): 64 s on 16 vCPUs (Intel Xeon)."]}}